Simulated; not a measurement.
{"conductor": "Ir (fcc)", "boundary": "Σ5 (210)[001] symmetric tilt boundary", "disorientation_deg": 36.9, "guest": "Ta", "series": ["The resistance that guests add to the Σ5 (210)[001] symmetric tilt boundary of Ir (fcc)", "The resistance that Ta adds to conductors' grain boundaries"], "method": "Landauer transmission at zero bias between two semi-infinite perfect crystals, from plane-wave PAW DFT in our DFT code, in r²SCAN, PBEsol, LAK (the meta-GGA of Lebeda, Aschebrock and Kümmel) and PBEsol+SOC (with spin–orbit coupling), all on one structure. The junction's potential comes from a slab of 55 atoms, with about 15 Å or more of each crystal, k-points that span 38 Å or more, a Gaussian smearing of 0.1 eV and no search for lower electronic states. Each crystal's potential comes from a bulk run of its own. The plane waves fade out smoothly around 570 eV in r²SCAN, 330 eV in PBEsol, 570 eV in LAK and 330 eV in PBEsol+SOC. The conductance per area, G, is averaged over the electrons' energies at 300 K, with the atoms at rest, and is summed over 887 inequivalent k-points in r²SCAN, which the program refined. With G₁ and G₂ the perfect crystals' ballistic conductances, the specific resistance is 1/G − (1/G₁ + 1/G₂)/2, a formula that takes the arriving electrons' directions to be randomised. 1 fΩ m² is 10⁻¹⁵ Ω m². Those sizes and methods are of the cell with 6.05 guests per nm². The clean boundary has the same cutoffs, in its own repeat.", "structure_found_by": "The clean boundary is flat, ordered and at 0 K. 5,099 trials on interatomic potentials, ranked by the learned potential PET-MAD, proposed its forms. r²SCAN relaxed the best in a periodic bicrystal, whose boundaries are about 13 Å apart, and this is the lowest that ended soundly, or the simplest that ties with it. It was then set between two perfect crystals at r²SCAN's lattice, which were held at the offset of that bicrystal's grains, and r²SCAN relaxed the 18 Å between them again, in a slab with about 7 Å or more of each. At 1.21 guests per nm², a learned potential proposed the guest's sites, r²SCAN relaxed 7 of them, and the lowest sound one was taken. Each denser cell starts from that site in a smaller repeat, with no new search, so it needn't be the lowest form at its coverage, and whether it would form wasn't calculated. Every cell was relaxed as a bicrystal with guests at one of its two boundaries, whose grains could part and slide, and then between perfect crystals as the clean one was. The guests are an ordered array, and not a random one. The dilute guest had no moment over 0.1 μB, so no cell has spin.", "tests": "On 15 ordered grain boundaries in 11 conductors, 25 Å of each crystal in the slab changed the resistance by at most 0.5%. Relaxing a region about 10 Å thicker around each of those boundaries changed its resistance by at most 2%. As a second code, SIESTA with TBtrans repeated 200 of our smaller ordered boundaries in PBEsol, on the same structures and by the same formula. Of those, 95 had a guest, and 183 were drawn at random. It gave no result on 2 more. Our DFT code's whole resistance differed from SIESTA's by a median 1.3%, and by at most 20%. In seven null tests, in which the guest was the host's own atom in a shaken supercell, the resistance came within 1.5% of the clean boundary's, and our margin for a real change is twice that. Without the refined run, what the guests add in the main method moved by a median 0.2% of the clean boundary's resistance, and by at most 3%, in 51 cells of 19 cases. A null test at copper's coherent twin was then 3.6% off, so without that run the margin is 7% at a boundary that reflects under a tenth.", "lab_check": "We found no usable measurement of what a known amount of an impurity adds to a boundary's resistance. On elemental metals' clean boundaries this method missed its lab check, as in earlier studies, since real polycrystals resisted up to several times as much.", "the_dilute_site": {"about": "In r²SCAN, PBEsol and RPBE, on r²SCAN's structures, scaled to each method's lattice, at a fixed length and at 0 K. A negative energy favours the boundary over the guest's lowest site in the bulk. In 20 tests, twice the area moved such an energy by about 0.04 eV on average (3 to 6% of the mean size), and by 0.2 eV at most. The lab check above isn't of these energies.", "sort": "in place of Ir", "distance_from_the_boundary's_plane_A": 2.7, "segregation_energy_eV": {"r²SCAN": -0.18, "PBEsol": -0.18, "RPBE": -0.16}}, "by_coverage": [{"guests_per_nm2": 1.21, "guests'_spacing_along_their_rows_and_between_those_A": [8.6, 9.6], "doubts": ["Some of these results are doubtful; see the notes after them."], "results": {"r²SCAN": {"specific_resistance_fOhm_m2": 0.533, "conductance_per_fOhm_m2": 0.9805, "perfect_crystal's_ballistic_conductance_per_fOhm_m2": 2.05, "percent_of_channels_reflected": 52.2, "program's_estimate_of_the_k_sum's_error_in_the_conductance_percent": 0.9}, "PBEsol": {"specific_resistance_fOhm_m2": 0.521, "conductance_per_fOhm_m2": 0.9951, "perfect_crystal's_ballistic_conductance_per_fOhm_m2": 2.07, "percent_of_channels_reflected": 51.8, "program's_estimate_of_the_k_sum's_error_in_the_conductance_percent": 0.8}, "LAK": {"specific_resistance_fOhm_m2": 0.566, "conductance_per_fOhm_m2": 0.9429, "perfect_crystal's_ballistic_conductance_per_fOhm_m2": 2.02, "percent_of_channels_reflected": 53.3, "program's_estimate_of_the_k_sum's_error_in_the_conductance_percent": 0.9}, "PBEsol+SOC": {"specific_resistance_fOhm_m2": 0.57, "conductance_per_fOhm_m2": 0.9246, "perfect_crystal's_ballistic_conductance_per_fOhm_m2": 1.96, "percent_of_channels_reflected": 52.7, "program's_estimate_of_the_k_sum's_error_in_the_conductance_percent": 0.9}}, "clean_boundary's_specific_resistance_fOhm_m2": {"r²SCAN": 0.456, "PBEsol": 0.448, "LAK": 0.485, "PBEsol+SOC": 0.496}, "added_resistance_fOhm_m2": {"r²SCAN": 0.077, "PBEsol": 0.073, "LAK": 0.081, "PBEsol+SOC": 0.074}, "added_as_percent_of_the_clean": {"r²SCAN": 17, "PBEsol": 16, "LAK": 17, "PBEsol+SOC": 15}, "agreement": "All 4 methods with a value have it raise the resistance, by 15% to 17%.", "in_r²SCAN": {"guest's_neighbours_within_1.25_times_its_shortest_bonds_A": {"Ir": [2.62, 2.62, 2.7, 2.7, 2.72, 2.74, 2.77, 2.77, 2.78, 2.78, 2.81, 2.88]}, "widening_over_the_clean_boundary_A": 0.02, "grains'_slide_from_the_start_A": 0.01, "largest_change_in_a_distance_under_3.5_A_from_the_start_A": 0.01, "guest's_Bader_charge_e": 1.77}, "notes_on_the_results": {"doubts": ["In r²SCAN and PBEsol and LAK and PBEsol+SOC this cell or the clean one lacks the second, refined self-consistent run, so their difference is less sure."]}}, {"guests_per_nm2": 3.03, "guests'_spacing_along_their_rows_and_between_those_A": [4.7, 7.0], "doubts": ["Some of these results are doubtful; see the notes after them."], "results": {"r²SCAN": {"specific_resistance_fOhm_m2": 0.672, "conductance_per_fOhm_m2": 0.8622, "perfect_crystal's_ballistic_conductance_per_fOhm_m2": 2.05, "percent_of_channels_reflected": 57.9, "program's_estimate_of_the_k_sum's_error_in_the_conductance_percent": 0.8}, "PBEsol": {"specific_resistance_fOhm_m2": 0.653, "conductance_per_fOhm_m2": 0.8784, "perfect_crystal's_ballistic_conductance_per_fOhm_m2": 2.06, "percent_of_channels_reflected": 57.4, "program's_estimate_of_the_k_sum's_error_in_the_conductance_percent": 0.8}, "LAK": {"specific_resistance_fOhm_m2": 0.712, "conductance_per_fOhm_m2": 0.8281, "perfect_crystal's_ballistic_conductance_per_fOhm_m2": 2.02, "percent_of_channels_reflected": 59.0, "program's_estimate_of_the_k_sum's_error_in_the_conductance_percent": 0.8}, "PBEsol+SOC": {"specific_resistance_fOhm_m2": 0.708, "conductance_per_fOhm_m2": 0.8206, "perfect_crystal's_ballistic_conductance_per_fOhm_m2": 1.96, "percent_of_channels_reflected": 58.1, "program's_estimate_of_the_k_sum's_error_in_the_conductance_percent": 0.9}}, "clean_boundary's_specific_resistance_fOhm_m2": {"r²SCAN": 0.456, "PBEsol": 0.448, "LAK": 0.485, "PBEsol+SOC": 0.496}, "added_resistance_fOhm_m2": {"r²SCAN": 0.216, "PBEsol": 0.206, "LAK": 0.227, "PBEsol+SOC": 0.211}, "added_as_percent_of_the_clean": {"r²SCAN": 47, "PBEsol": 46, "LAK": 47, "PBEsol+SOC": 43}, "agreement": "All 4 methods with a value have it raise the resistance, by 43% to 47%.", "in_r²SCAN": {"guest's_neighbours_within_1.25_times_its_shortest_bonds_A": {"Ir": [2.61, 2.63, 2.68, 2.71, 2.73, 2.74, 2.76, 2.77, 2.79, 2.79, 2.81, 2.89]}, "widening_over_the_clean_boundary_A": 0.04, "grains'_slide_from_the_start_A": 0.02, "largest_change_in_a_distance_under_3.5_A_from_the_start_A": 0.06, "guest's_Bader_charge_e": 1.76}, "notes_on_the_results": {"doubts": ["In r²SCAN and PBEsol and LAK and PBEsol+SOC this cell or the clean one lacks the second, refined self-consistent run, so their difference is less sure."]}}, {"guests_per_nm2": 6.05, "guests'_spacing_along_their_rows_and_between_those_A": [3.8, 4.3], "doubts": ["Some of these results are doubtful; see the notes after them."], "results": {"r²SCAN": {"specific_resistance_fOhm_m2": 1.14, "conductance_per_fOhm_m2": 0.6157, "perfect_crystal's_ballistic_conductance_per_fOhm_m2": 2.05, "percent_of_channels_reflected": 70.0, "program's_estimate_of_the_k_sum's_error_in_the_conductance_percent": 0.9}, "PBEsol": {"specific_resistance_fOhm_m2": 1.07, "conductance_per_fOhm_m2": 0.6436, "perfect_crystal's_ballistic_conductance_per_fOhm_m2": 2.06, "percent_of_channels_reflected": 68.8, "program's_estimate_of_the_k_sum's_error_in_the_conductance_percent": 0.8}, "LAK": {"specific_resistance_fOhm_m2": 1.25, "conductance_per_fOhm_m2": 0.5717, "perfect_crystal's_ballistic_conductance_per_fOhm_m2": 2.02, "percent_of_channels_reflected": 71.7, "program's_estimate_of_the_k_sum's_error_in_the_conductance_percent": 0.8}, "PBEsol+SOC": {"specific_resistance_fOhm_m2": 1.15, "conductance_per_fOhm_m2": 0.6003, "perfect_crystal's_ballistic_conductance_per_fOhm_m2": 1.96, "percent_of_channels_reflected": 69.3, "program's_estimate_of_the_k_sum's_error_in_the_conductance_percent": 0.9}}, "clean_boundary's_specific_resistance_fOhm_m2": {"r²SCAN": 0.456, "PBEsol": 0.448, "LAK": 0.485, "PBEsol+SOC": 0.496}, "added_resistance_fOhm_m2": {"r²SCAN": 0.681, "PBEsol": 0.622, "LAK": 0.769, "PBEsol+SOC": 0.658}, "added_as_percent_of_the_clean": {"r²SCAN": 149, "PBEsol": 139, "LAK": 159, "PBEsol+SOC": 133}, "agreement": "All 4 methods with a value have it raise the resistance, by 133% to 159%.", "in_r²SCAN": {"guest's_neighbours_within_1.25_times_its_shortest_bonds_A": {"Ir": [2.61, 2.61, 2.69, 2.69, 2.73, 2.77, 2.77, 2.77, 2.78, 2.79, 2.79, 2.89]}, "widening_over_the_clean_boundary_A": 0.08, "grains'_slide_from_the_start_A": 0.08, "largest_change_in_a_distance_under_3.5_A_from_the_start_A": 0.07, "guest's_Bader_charge_e": 1.75}, "notes_on_the_results": {"doubts": ["In r²SCAN and PBEsol and LAK and PBEsol+SOC this cell or the clean one lacks the second, refined self-consistent run, so their difference is less sure.", "In the transmission's longer slab r²SCAN leaves a force of 0.10 eV/Å on a relaxed atom."]}}], "the_boundary": {"about": "In r²SCAN, for the clean boundary in the periodic bicrystal. A bond joins atoms within 3.28 Å. An atom is disturbed if its neighbours lie, as a root mean square, over a tenth of the shortest bond from their places in either grain.", "lattice_constants_A": [3.845, 3.845, 3.845], "energy_J_m2": 1.634, "excess_volume_A3_per_A2": 0.4, "repeat's_area_A2": 16.5, "the_boundary's_plane_is": "a mirror", "disturbed_atoms_per_nm2": 30.3, "net_bonds_missing_per_nm2": 18.2, "shortest_distances_A": {"bicrystal": {"Ir–Ir": 2.41}, "bulk": {"Ir–Ir": 2.72}}}, "structure_at_6.05_guests_per_nm2": {"guest's_place_among_the_atoms_between_counted_from_0": 7, "repeat_in_the_plane_A": [[3.845, 0.0, 0.0], [1.9225, 4.2988, 0.0]], "lower_crystal": {"fills_the_heights_below_A": 4.035, "vectors_A": [[-3.845, 0.0, 0.0], [-1.9225, -4.2988, 0.0], [-1.9225, -1.7195, 0.8598]], "atoms_A": [["Ir", 3.844, 1.335, 7.044]]}, "atoms_between_A": [["Ir", 3.844, 2.203, 4.455], ["Ir", 1.922, 0.483, 5.325], ["Ir", 1.922, 3.05, 6.197], ["Ir", 3.844, 1.319, 7.008], ["Ir", 3.844, 3.906, 7.943], ["Ir", 1.922, 2.195, 8.766], ["Ir", 3.844, 0.503, 9.622], ["Ta", 3.844, 3.052, 10.592], ["Ir", 1.922, 1.385, 11.455], ["Ir", 1.922, 3.915, 12.135], ["Ir", 3.845, 2.176, 13.345], ["Ir", 1.923, 3.939, 14.557], ["Ir", 1.923, 1.388, 15.21], ["Ir", 3.845, 3.108, 16.106], ["Ir", 3.845, 0.565, 17.023], ["Ir", 1.923, 2.259, 17.825], ["Ir", 3.845, 3.974, 18.69], ["Ir", 3.845, 1.404, 19.594], ["Ir", 1.923, 3.115, 20.407], ["Ir", 1.923, 0.536, 21.273], ["Ir", 3.846, 2.265, 22.15]], "upper_crystal": {"fills_the_heights_above_A": 22.566, "vectors_A": [[3.845, 0.0, 0.0], [1.9225, 4.2988, 0.0], [1.9225, 1.7195, 0.8598]], "atoms_A": [["Ir", 1.923, 3.118, 20.416]]}}, "run_times": ["r²SCAN relaxation between two leads, in our DFT code, 2 runs (37 atoms): 56 to 250 s each on 16 vCPUs (AMD EPYC, Intel Xeon Platinum 8488C).", "r²SCAN relaxation of a bicrystal and its third vector, in our DFT code (150 atoms): 274 s on 32 vCPUs (Intel Xeon).", "r²SCAN relaxation of a bicrystal and its third vector, in our DFT code (150 atoms): 14 s on one H100.", "r²SCAN relaxation between two leads, in our DFT code, 2 runs (74 to 185 atoms): 16 to 56 s each on one H100.", "r²SCAN transmission in our DFT code, 2 runs (110 to 275 atoms): 99 to 611 s each on one H100.", "PBEsol transmission in our DFT code, 2 runs (110 to 275 atoms): 78 to 373 s each on one H100.", "LAK transmission in our DFT code, 2 runs (110 to 275 atoms): 102 to 584 s each on one H100.", "PBEsol+SOC transmission in our DFT code, 2 runs (110 to 275 atoms): 376 to 3,234 s each on one H100.", "r²SCAN transmission in our DFT code, 2 runs (55 atoms): 413 to 1,688 s each on 16 vCPUs (AMD EPYC, AMD EPYC 9755).", "PBEsol transmission in our DFT code, 2 runs (55 atoms): 478 to 588 s each on 16 vCPUs (AMD EPYC).", "LAK transmission in our DFT code, 2 runs (55 atoms): 448 to 813 s each on 16 vCPUs (AMD EPYC).", "PBEsol+SOC transmission in our DFT code, 2 runs (55 atoms): 1,270 to 3,460 s each on 32 vCPUs (AMD EPYC, Intel Xeon).", "r²SCAN relaxation of a bicrystal and its third vector, in our DFT code, 4 runs (30 to 60 atoms): 53 to 557 s each on 16 vCPUs (AMD EPYC, Intel Xeon)."]}